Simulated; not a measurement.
{"material": "amorphous Si₃N₄ on InGaAs₂", "family": "amorphous insulators on silicon, germanium and other cubic channels", "design": {"channel": "InGaAs2", "host": "Si", "guest": "Si", "share": 0.4, "nitrogen": 1}, "what": "one periodic stack of amorphous Si₃N₄ and InGaAs₂(001), with two interfaces", "formula": "Ga24In24As40N116Si81", "method": "A stack is periodic, with two abrupt interfaces on InGaAs₂(001), and has no native oxide, interlayer, hydrogen or fixed charge. Both of the channel's faces end in Ga and In. The insulator has just enough extra anions to take the electrons of the faces' cut bonds. The channel is an unstrained, ordered cell of eight atoms, and not a random alloy. The insulator was melted and quenched between the faces by the learned potential PET-MAD, with every mass set to 25 u, under restraints that keep the channel whole, its back bonds free of anions, the anions apart and the film unpolarised. Then r²SCAN relaxed it for up to about eight steps at one k-point, with the channel's inner planes held, and lined up the two sides by the potentials at their atoms. The insulator's edges are medians over 4 cells of the glass alone, which PET-MAD quenched and r²SCAN relaxed. They are from PBE0 with 1/ε∞ of exact exchange, in one snapshot of PET-MAD's zero-point and 300 K vibrations. The channel's edges are HSE06's at r²SCAN's lattice, with the valence edge raised as spin–orbit coupling raises r²SCAN's. The code is our DFT code, but for the channel's lattice and spin–orbit shift and the glass's ε∞, which are VASP's.", "check_against_measurements": {"summary": "This method failed its check, against internal photoemission from one group on 12 channels and photoemission from seven groups on silicon. Between channels, a change in the insulator's conduction edge over the channel's valence edge was 0.68 eV off (root mean square), where 0.5 was allowed and predicting no change gives 0.70. A change of insulator was 0.69 eV off for electrons, against 0.64, and 0.87 for holes, against 0.92. Without silica, both were about twice as far off as predicting no change. Against internal photoemission, the conduction edges of insulators other than silica lay 0.5 eV too low on silicon, on average, and 0.5 eV too high on germanium. Barriers for holes were 0.7 eV too high on average, and Al₂O₃'s and HfO₂'s on silicon 0.9 to 2.3 eV too high. Nine of the alloy channels weren't compared, SiGe among them. The channel's gap, which the barrier for electrons subtracts, is unchecked, as are the density, the permittivity and the bonds.", "properties": {}}, "caveats": ["The potential feels no long-range field, and it sets where the ions near the interface end up, and so the interface's dipole. Melting eight pairs again in r²SCAN moved their mean barriers by up to 0.7 eV, and the standard errors leave that out.", "A stack has a gap if r²SCAN gives it over 0.3 eV at its one k-point. The others are averaged in, and the mean is unsound if they are the majority.", "By our own rule, a cell is partly crystallised if its cations' strongest Bragg peak is over half a perfect crystal's. Glassy ones have 0.15 to 0.4 of it, and some lie between.", "The hybrid's gaps of these glasses can miss those of real films by about 2 eV either way. Silica's is 9.9 eV against a measured 8.9 (Afanas'ev and Stesmans, 2000)."], "this_stack": {"electron_barrier_ev": 2.198, "hole_barrier_ev": 1.936, "r2scan_gap_at_one_k_point_ev": 0.984}, "mean_of_all_stacks": {"electron_barrier_ev": null, "hole_barrier_ev": null, "percent_with_a_gap": 40.0}, "partly_crystallised": false, "strongest_bragg_peak_of_the_cations": 0.148, "mean_atom_of_the_channel_faces": {"bonds_to_insulator_anions": 1.812, "bonds_to_insulator_cations": 0.375, "bonds_along_the_face": 0.0, "share_with_under_four_bonds": 0.25}, "largest_force_left_ev_angstrom": 0.035, "quench_ps": 13.8, "structure_from_learned_potential": {"lattice_angstrom": [[11.782, 0.0, 0.0], [0.0, 11.782, 0.0], [0.0, 0.0, 33.255]], "sites_fractional": [["Ga", 0.9877, 0.0307, 0.4311], ["In", 0.2305, 0.2229, 0.4365], ["Ga", 0.045, 0.4988, 0.4377], ["In", 0.2885, 0.8502, 0.4506], ["Ga", 0.5463, 0.0058, 0.4503], ["In", 0.6804, 0.277, 0.4649], ["Ga", 0.4957, 0.5097, 0.4422], ["In", 0.7614, 0.7471, 0.446], ["As", 0.1418, 0.3799, 0.3902], ["As", 0.4082, 0.1268, 0.4028], ["As", 0.1211, 0.8926, 0.399], ["As", 0.3798, 0.654, 0.4076], ["As", 0.6131, 0.3849, 0.4002], ["As", 0.859, 0.1544, 0.3929], ["As", 0.6314, 0.8739, 0.4009], ["As", 0.9061, 0.6299, 0.4021], ["Ga", 0.0002, 0.2512, 0.3531], ["In", 0.2615, 0.0118, 0.3544], ["Ga", 0.0092, 0.7559, 0.3548], ["In", 0.269, 0.5212, 0.3534], ["Ga", 0.5013, 0.2542, 0.3544], ["In", 0.7562, 0.004, 0.3527], ["Ga", 0.5032, 0.752, 0.3562], ["In", 0.761, 0.5073, 0.356], ["As", 0.1151, 0.125, 0.31], ["As", 0.385, 0.375, 0.31], ["As", 0.1151, 0.625, 0.31], ["As", 0.385, 0.875, 0.31], ["As", 0.6151, 0.125, 0.31], ["As", 0.885, 0.375, 0.31], ["As", 0.6151, 0.625, 0.31], ["As", 0.885, 0.875, 0.31], ["Ga", 0.0, 0.0, 0.2657], ["In", 0.25, 0.25, 0.2657], ["Ga", 0.0, 0.5, 0.2657], ["In", 0.25, 0.75, 0.2657], ["Ga", 0.5, 0.0, 0.2657], ["In", 0.75, 0.25, 0.2657], ["Ga", 0.5, 0.5, 0.2657], ["In", 0.75, 0.75, 0.2657], ["As", 0.1151, 0.375, 0.2214], ["As", 0.385, 0.125, 0.2214], ["As", 0.1151, 0.875, 0.2214], ["As", 0.385, 0.625, 0.2214], ["As", 0.6151, 0.375, 0.2214], ["As", 0.885, 0.125, 0.2214], ["As", 0.6151, 0.875, 0.2214], ["As", 0.885, 0.625, 0.2214], ["Ga", 0.0, 0.25, 0.1771], ["In", 0.25, 0.0, 0.1771], ["Ga", 0.0, 0.75, 0.1771], ["In", 0.25, 0.5, 0.1771], ["Ga", 0.5, 0.25, 0.1771], ["In", 0.75, 0.0, 0.1771], ["Ga", 0.5, 0.75, 0.1771], ["In", 0.75, 0.5, 0.1771], ["As", 0.1151, 0.125, 0.1329], ["As", 0.385, 0.375, 0.1329], ["As", 0.1151, 0.625, 0.1329], ["As", 0.385, 0.875, 0.1329], ["As", 0.6151, 0.125, 0.1329], ["As", 0.885, 0.375, 0.1329], ["As", 0.6151, 0.625, 0.1329], ["As", 0.885, 0.875, 0.1329], ["Ga", 0.999, 0.9996, 0.088], ["In", 0.2509, 0.2437, 0.0866], ["Ga", 0.0059, 0.4923, 0.0898], ["In", 0.2458, 0.7552, 0.0878], ["Ga", 0.4954, 0.9942, 0.0873], ["In", 0.7596, 0.2424, 0.089], ["Ga", 0.5021, 0.4992, 0.0927], ["In", 0.7492, 0.7504, 0.0872], ["As", 0.0991, 0.3632, 0.0439], ["As", 0.3796, 0.1078, 0.0422], ["As", 0.1085, 0.8735, 0.0398], ["As", 0.3849, 0.6188, 0.0487], ["As", 0.6087, 0.3651, 0.0532], ["As", 0.8827, 0.1146, 0.042], ["As", 0.6088, 0.8634, 0.0383], ["As", 0.8745, 0.6019, 0.0442], ["Ga", 0.9862, 0.2347, 0.9906], ["In", 0.2109, 0.0335, 0.9913], ["Ga", 0.9699, 0.7421, 0.0055], ["In", 0.2773, 0.4548, 0.0138], ["Ga", 0.5041, 0.2423, 0.0043], ["In", 0.716, 0.0214, 0.9983], ["Ga", 0.5267, 0.6907, 0.0023], ["In", 0.7152, 0.4886, 0.0029], ["Si", 0.0342, 0.0159, 0.7786], ["N", 0.5514, 0.6495, 0.5511], ["Si", 0.1596, 0.5605, 0.8323], ["N", 0.7997, 0.3623, 0.8715], ["N", 0.0039, 0.7072, 0.6097], ["Si", 0.8003, 0.0264, 0.6367], ["N", 0.6293, 0.7286, 0.8161], ["N", 0.7075, 0.9139, 0.7722], ["Si", 0.5528, 0.6412, 0.847], ["N", 0.0659, 0.1667, 0.4453], ["Si", 0.442, 0.7372, 0.7209], ["Si", 0.2235, 0.091, 0.7608], ["N", 0.3192, 0.3758, 0.5245], ["Si", 0.4141, 0.6939, 0.5622], ["Si", 0.0345, 0.4895, 0.515], ["Si", 0.6439, 0.6968, 0.5888], ["N", 0.1077, 0.2601, 0.6671], ["N", 0.7573, 0.0588, 0.6885], ["N", 0.8935, 0.9672, 0.475], ["Si", 0.116, 0.9986, 0.6859], ["Si", 0.1296, 0.7655, 0.625], ["N", 0.3981, 0.7231, 0.6142], ["Si", 0.5916, 0.5037, 0.9276], ["Si", 0.8981, 0.3705, 0.7282], ["Si", 0.5969, 0.142, 0.5296], ["N", 0.5985, 0.8255, 0.6054], ["Si", 0.4589, 0.3653, 0.5251], ["N", 0.1098, 0.4344, 0.5557], ["Si", 0.6077, 0.4906, 0.6522], ["N", 0.9203, 0.5535, 0.538], ["Si", 0.8546, 0.2006, 0.7883], ["N", 0.1346, 0.1928, 0.5901], ["N", 0.7075, 0.4559, 0.5521], ["N", 0.9097, 0.3146, 0.5667], ["N", 0.0119, 0.9138, 0.8139], ["N", 0.4905, 0.101, 0.6882], ["Si", 0.8928, 0.8615, 0.8448], ["N", 0.7332, 0.649, 0.4987], ["N", 0.8895, 0.8831, 0.7178], ["Si", 0.1855, 0.7415, 0.6965], ["Si", 0.3958, 0.4696, 0.7058], ["Si", 0.6992, 0.0099, 0.8142], ["N", 0.7361, 0.1586, 0.9008], ["N", 0.7456, 0.6905, 0.7437], ["N", 0.9842, 0.0711, 0.6826], ["Si", 0.3857, 0.0342, 0.9009], ["N", 0.8112, 0.565, 0.8209], ["N", 0.9684, 0.2502, 0.8167], ["N", 0.3022, 0.804, 0.7161], ["N", 0.4536, 0.9189, 0.9113], ["Si", 0.0413, 0.3718, 0.8024], ["Si", 0.7142, 0.2457, 0.859], ["N", 0.1184, 0.1776, 0.9693], ["N", 0.6603, 0.0818, 0.4846], ["N", 0.2064, 0.668, 0.6529], ["N", 0.8144, 0.9811, 0.9469], ["N", 0.4611, 0.81, 0.7661], ["Si", 0.8763, 0.031, 0.716], ["N", 0.8484, 0.2139, 0.4806], ["Si", 0.0584, 0.2977, 0.5626], ["N", 0.3954, 0.3391, 0.9836], ["Si", 0.9275, 0.8197, 0.6734], ["N", 0.6379, 0.5441, 0.8778], ["N", 0.26, 0.3102, 0.9107], ["N", 0.5299, 0.251, 0.5058], ["N", 0.2735, 0.51, 0.9538], ["N", 0.4191, 0.9723, 0.6217], ["Si", 0.6304, 0.5572, 0.5216], ["N", 0.3466, 0.2263, 0.6351], ["N", 0.869, 0.8911, 0.6309], ["N", 0.9069, 0.7604, 0.953], ["N", 0.909, 0.811, 0.5405], ["N", 0.2545, 0.4395, 0.6928], ["N", 0.1194, 0.6548, 0.7322], ["N", 0.6939, 0.3967, 0.9424], ["Si", 0.0926, 0.1939, 0.8373], ["Si", 0.7985, 0.4073, 0.6529], ["N", 0.4573, 0.6983, 0.875], ["Si", 0.5808, 0.8483, 0.7903], ["Si", 0.3865, 0.2645, 0.7576], ["N", 0.5322, 0.4787, 0.4957], ["N", 0.1349, 0.1028, 0.8008], ["Si", 0.8328, 0.1838, 0.5711], ["N", 0.0659, 0.3842, 0.7424], ["Si", 0.1301, 0.8376, 0.8271], ["N", 0.3784, 0.3583, 0.8427], ["Si", 0.8868, 0.7904, 0.5922], ["N", 0.392, 0.8393, 0.552], ["Si", 0.5227, 0.7399, 0.6415], ["N", 0.0875, 0.8454, 0.6721], ["N", 0.5791, 0.3002, 0.8547], ["N", 0.8647, 0.7648, 0.7992], ["N", 0.091, 0.6687, 0.9218], ["N", 0.42, 0.595, 0.7325], ["N", 0.6551, 0.0371, 0.6251], ["N", 0.941, 0.9568, 0.8889], ["N", 0.341, 0.0118, 0.7734], ["Si", 0.801, 0.0252, 0.8974], ["Si", 0.2561, 0.4615, 0.5572], ["N", 0.8847, 0.6799, 0.6744], ["Si", 0.6181, 0.0651, 0.6739], ["Si", 0.1444, 0.1068, 0.5457], ["N", 0.6898, 0.2151, 0.5631], ["Si", 0.1866, 0.9004, 0.5441], ["Si", 0.2515, 0.3766, 0.8656], ["N", 0.4975, 0.5303, 0.8189], ["N", 0.8725, 0.5351, 0.9083], ["Si", 0.4057, 0.7912, 0.904], ["Si", 0.3823, 0.0848, 0.6537], ["N", 0.6755, 0.3711, 0.6292], ["N", 0.2896, 0.0807, 0.9326], ["Si", 0.2225, 0.5988, 0.9204], ["Si", 0.4547, 0.2383, 0.8403], ["Si", 0.9554, 0.5922, 0.6392], ["Si", 0.7769, 0.5057, 0.8651], ["N", 0.4146, 0.3989, 0.7515], ["N", 0.7218, 0.497, 0.6863], ["Si", 0.0478, 0.5293, 0.7175], ["Si", 0.5555, 0.9626, 0.5977], ["N", 0.2849, 0.7401, 0.9262], ["Si", 0.8402, 0.6759, 0.5326], ["N", 0.7677, 0.9443, 0.8535], ["Si", 0.2001, 0.6669, 0.5112], ["N", 0.7837, 0.6924, 0.5806], ["Si", 0.0828, 0.9933, 0.8943], ["N", 0.8441, 0.0587, 0.5426], ["Si", 0.3486, 0.8567, 0.6018], ["N", 0.9074, 0.5178, 0.7289], ["Si", 0.7246, 0.241, 0.9478], ["Si", 0.4063, 0.9677, 0.5275], ["N", 0.2206, 0.5202, 0.8752], ["Si", 0.3308, 0.8722, 0.7613], ["N", 0.261, 0.5674, 0.7939], ["N", 0.0946, 0.693, 0.821], ["N", 0.4218, 0.9461, 0.4773], ["Si", 0.4012, 0.3637, 0.6215], ["Si", 0.4005, 0.5263, 0.78], ["N", 0.2605, 0.2219, 0.7381], ["N", 0.8762, 0.145, 0.6197], ["Si", 0.1559, 0.8031, 0.919], ["Si", 0.8013, 0.6013, 0.7085], ["N", 0.1637, 0.8831, 0.874], ["Si", 0.9452, 0.6411, 0.8243], ["N", 0.108, 0.1342, 0.8843], ["Si", 0.8365, 0.3969, 0.922], ["N", 0.6362, 0.176, 0.9796], ["Si", 0.8064, 0.0789, 0.4915], ["N", 0.2928, 0.6116, 0.5451], ["Si", 0.8503, 0.4549, 0.5678], ["Si", 0.9915, 0.2498, 0.4794], ["N", 0.1573, 0.3241, 0.8313], ["N", 0.0599, 0.5152, 0.6651], ["N", 0.0847, 0.9209, 0.9424], ["Si", 0.9635, 0.2038, 0.6593], ["N", 0.4938, 0.3652, 0.5791], ["N", 0.1131, 0.5824, 0.4865], ["N", 0.5251, 0.0296, 0.5515], ["N", 0.1925, 0.8052, 0.5054], ["N", 0.0724, 0.2127, 0.5211], ["N", 0.6013, 0.619, 0.6298], ["N", 0.8719, 0.4908, 0.6183], ["N", 0.2022, 0.8503, 0.594], ["N", 0.554, 0.9736, 0.8159], ["N", 0.8706, 0.2899, 0.9549], ["Si", 0.6387, 0.3467, 0.5803], ["N", 0.5316, 0.7813, 0.6877], ["Si", 0.2039, 0.5155, 0.6501], ["N", 0.8853, 0.3148, 0.6794], ["N", 0.0265, 0.5078, 0.8188], ["Si", 0.944, 0.665, 0.9143], ["Si", 0.1716, 0.3218, 0.7095], ["Si", 0.9355, 0.9494, 0.5256], ["N", 0.4604, 0.1911, 0.7905], ["N", 0.4717, 0.4369, 0.6633], ["Si", 0.1853, 0.6829, 0.7769], ["N", 0.2695, 0.0245, 0.5389], ["N", 0.2803, 0.4507, 0.6104], ["N", 0.7424, 0.1525, 0.8181], ["Si", 0.7463, 0.6696, 0.7957], ["N", 0.4676, 0.4461, 0.9099], ["Si", 0.1928, 0.1884, 0.9257], ["Si", 0.3553, 0.396, 0.9398], ["N", 0.0658, 0.9813, 0.5437], ["N", 0.9206, 0.7288, 0.8684], ["Si", 0.2031, 0.1917, 0.6353], ["Si", 0.5023, 0.4301, 0.8588], ["Si", 0.9307, 0.8986, 0.9391], ["N", 0.9074, 0.0774, 0.7635], ["N", 0.8181, 0.309, 0.7606], ["N", 0.4048, 0.1078, 0.8566], ["N", 0.2297, 0.8157, 0.7908], ["Si", 0.809, 0.8222, 0.7542], ["N", 0.1316, 0.9982, 0.7373], ["N", 0.2292, 0.0604, 0.6606], ["Si", 0.4396, 0.0544, 0.808], ["N", 0.9971, 0.3957, 0.4783], ["N", 0.6003, 0.5955, 0.9673]]}, "structure_after_r2scan": {"lattice_angstrom": [[11.782, 0.0, 0.0], [0.0, 11.782, 0.0], [0.0, 0.0, 33.255]], "sites_fractional": [["Ga", 0.9802, 0.0316, 0.4295], ["In", 0.2259, 0.227, 0.4398], ["Ga", 0.034, 0.4984, 0.4363], ["In", 0.2827, 0.8485, 0.4498], ["Ga", 0.5353, 0.0089, 0.4483], ["In", 0.6736, 0.2779, 0.465], ["Ga", 0.4925, 0.5091, 0.4407], ["In", 0.7701, 0.7726, 0.4493], ["As", 0.1358, 0.3779, 0.3904], ["As", 0.4016, 0.131, 0.4028], ["As", 0.1155, 0.8915, 0.399], ["As", 0.3778, 0.6552, 0.4075], ["As", 0.6105, 0.3837, 0.3996], ["As", 0.8531, 0.1554, 0.3914], ["As", 0.6267, 0.8757, 0.4008], ["As", 0.9002, 0.6369, 0.4032], ["Ga", 0.998, 0.2486, 0.3529], ["In", 0.2588, 0.0107, 0.355], ["Ga", 0.0072, 0.7548, 0.3547], ["In", 0.2664, 0.5185, 0.3542], ["Ga", 0.4996, 0.2525, 0.354], ["In", 0.7531, 0.0018, 0.3525], ["Ga", 0.5035, 0.7527, 0.3562], ["In", 0.7605, 0.5093, 0.357], ["As", 0.1151, 0.125, 0.31], ["As", 0.385, 0.375, 0.31], ["As", 0.1151, 0.625, 0.31], ["As", 0.385, 0.875, 0.31], ["As", 0.6151, 0.125, 0.31], ["As", 0.885, 0.375, 0.31], ["As", 0.6151, 0.625, 0.31], ["As", 0.885, 0.875, 0.31], ["Ga", 0.0, 0.0, 0.2657], ["In", 0.25, 0.25, 0.2657], ["Ga", 0.0, 0.5, 0.2657], ["In", 0.25, 0.75, 0.2657], ["Ga", 0.5, 0.0, 0.2657], ["In", 0.75, 0.25, 0.2657], ["Ga", 0.5, 0.5, 0.2657], ["In", 0.75, 0.75, 0.2657], ["As", 0.1151, 0.375, 0.2214], ["As", 0.385, 0.125, 0.2214], ["As", 0.1151, 0.875, 0.2214], ["As", 0.385, 0.625, 0.2214], ["As", 0.6151, 0.375, 0.2214], ["As", 0.885, 0.125, 0.2214], ["As", 0.6151, 0.875, 0.2214], ["As", 0.885, 0.625, 0.2214], ["Ga", 0.0, 0.25, 0.1771], ["In", 0.25, 0.0, 0.1771], ["Ga", 0.0, 0.75, 0.1771], ["In", 0.25, 0.5, 0.1771], ["Ga", 0.5, 0.25, 0.1771], ["In", 0.75, 0.0, 0.1771], ["Ga", 0.5, 0.75, 0.1771], ["In", 0.75, 0.5, 0.1771], ["As", 0.1151, 0.125, 0.1329], ["As", 0.385, 0.375, 0.1329], ["As", 0.1151, 0.625, 0.1329], ["As", 0.385, 0.875, 0.1329], ["As", 0.6151, 0.125, 0.1329], ["As", 0.885, 0.375, 0.1329], ["As", 0.6151, 0.625, 0.1329], ["As", 0.885, 0.875, 0.1329], ["Ga", 0.9984, 0.9994, 0.0874], ["In", 0.2493, 0.2452, 0.0868], ["Ga", 0.0059, 0.4921, 0.0895], ["In", 0.2444, 0.7567, 0.0875], ["Ga", 0.4956, 0.9935, 0.0873], ["In", 0.7582, 0.2439, 0.089], ["Ga", 0.5015, 0.5001, 0.0921], ["In", 0.7491, 0.7499, 0.0868], ["As", 0.0963, 0.3613, 0.0432], ["As", 0.3786, 0.109, 0.0424], ["As", 0.1072, 0.8742, 0.0381], ["As", 0.3833, 0.6192, 0.048], ["As", 0.6062, 0.3647, 0.0523], ["As", 0.8799, 0.1153, 0.0415], ["As", 0.6058, 0.8614, 0.0379], ["As", 0.8725, 0.5992, 0.0431], ["Ga", 0.981, 0.233, 0.9895], ["In", 0.2113, 0.0368, 0.992], ["Ga", 0.9669, 0.7403, 0.0044], ["In", 0.2746, 0.4554, 0.0136], ["Ga", 0.5004, 0.2428, 0.0035], ["In", 0.7126, 0.0206, 0.9982], ["Ga", 0.5245, 0.6896, 0.0013], ["In", 0.7113, 0.4881, 0.0014], ["Si", 0.0269, 0.0135, 0.7777], ["N", 0.5434, 0.6477, 0.5494], ["Si", 0.1511, 0.5582, 0.8311], ["N", 0.7922, 0.3604, 0.8698], ["N", 0.9959, 0.7048, 0.6088], ["Si", 0.7921, 0.0237, 0.6355], ["N", 0.621, 0.7271, 0.8153], ["N", 0.6994, 0.9121, 0.7714], ["Si", 0.5452, 0.6385, 0.846], ["N", 0.0603, 0.1653, 0.4443], ["Si", 0.4334, 0.7349, 0.7198], ["Si", 0.2155, 0.0894, 0.7597], ["N", 0.3114, 0.375, 0.523], ["Si", 0.4058, 0.6918, 0.5607], ["Si", 0.0259, 0.4865, 0.5138], ["Si", 0.6353, 0.6938, 0.5875], ["N", 0.0994, 0.2581, 0.6661], ["N", 0.7496, 0.0565, 0.6873], ["N", 0.8786, 0.9584, 0.4735], ["Si", 0.1078, 0.9971, 0.6848], ["Si", 0.1211, 0.7635, 0.6239], ["N", 0.3887, 0.7213, 0.6126], ["Si", 0.5843, 0.5008, 0.9266], ["Si", 0.8924, 0.3688, 0.7271], ["Si", 0.5874, 0.1402, 0.5285], ["N", 0.5898, 0.8225, 0.6044], ["Si", 0.4512, 0.3645, 0.524], ["N", 0.1018, 0.4316, 0.5545], ["Si", 0.5989, 0.4882, 0.6511], ["N", 0.9123, 0.5503, 0.5371], ["Si", 0.8473, 0.1977, 0.7874], ["N", 0.126, 0.1902, 0.5891], ["N", 0.6999, 0.4538, 0.5508], ["N", 0.9007, 0.3124, 0.5662], ["N", 0.0051, 0.9117, 0.8131], ["N", 0.4821, 0.0977, 0.6865], ["Si", 0.8853, 0.8602, 0.8439], ["N", 0.7267, 0.6497, 0.4972], ["N", 0.8813, 0.8811, 0.7166], ["Si", 0.1763, 0.7399, 0.6955], ["Si", 0.3874, 0.4674, 0.7048], ["Si", 0.6905, 0.0079, 0.8133], ["N", 0.7298, 0.1568, 0.8997], ["N", 0.7381, 0.689, 0.7427], ["N", 0.9762, 0.0684, 0.6811], ["Si", 0.3786, 0.0329, 0.9002], ["N", 0.8038, 0.5645, 0.8196], ["N", 0.961, 0.2455, 0.8163], ["N", 0.2932, 0.8012, 0.7155], ["N", 0.4442, 0.9157, 0.9091], ["Si", 0.0309, 0.3688, 0.8022], ["Si", 0.7064, 0.2434, 0.8579], ["N", 0.1134, 0.1756, 0.9685], ["N", 0.6504, 0.0801, 0.4836], ["N", 0.1989, 0.6667, 0.6519], ["N", 0.809, 0.9807, 0.9462], ["N", 0.4532, 0.8081, 0.7648], ["Si", 0.8689, 0.0291, 0.7147], ["N", 0.8406, 0.21, 0.4799], ["Si", 0.0495, 0.2956, 0.5619], ["N", 0.3907, 0.339, 0.9829], ["Si", 0.9194, 0.8174, 0.6722], ["N", 0.6296, 0.5404, 0.8764], ["N", 0.2541, 0.3082, 0.9096], ["N", 0.5206, 0.2494, 0.5046], ["N", 0.2637, 0.5063, 0.953], ["N", 0.41, 0.9695, 0.6204], ["Si", 0.6243, 0.5565, 0.5198], ["N", 0.3384, 0.2245, 0.6339], ["N", 0.8616, 0.8886, 0.6296], ["N", 0.8996, 0.7588, 0.9523], ["N", 0.9013, 0.8073, 0.5395], ["N", 0.2463, 0.4373, 0.6917], ["N", 0.1104, 0.6531, 0.7311], ["N", 0.6874, 0.3938, 0.9412], ["Si", 0.0861, 0.1912, 0.8368], ["Si", 0.79, 0.4051, 0.6521], ["N", 0.45, 0.6937, 0.8746], ["Si", 0.5723, 0.8464, 0.7893], ["Si", 0.3762, 0.2644, 0.7577], ["N", 0.5269, 0.4759, 0.4943], ["N", 0.1278, 0.1007, 0.7998], ["Si", 0.8238, 0.1813, 0.5698], ["N", 0.0569, 0.3824, 0.7409], ["Si", 0.123, 0.8355, 0.8264], ["N", 0.3705, 0.3566, 0.8411], ["Si", 0.8786, 0.787, 0.5912], ["N", 0.3821, 0.8371, 0.5504], ["Si", 0.5128, 0.7371, 0.6401], ["N", 0.0787, 0.8437, 0.6711], ["N", 0.5711, 0.2976, 0.8537], ["N", 0.8566, 0.765, 0.7985], ["N", 0.0829, 0.6664, 0.921], ["N", 0.4129, 0.5928, 0.7313], ["N", 0.6467, 0.0335, 0.6242], ["N", 0.9338, 0.955, 0.8878], ["N", 0.3334, 0.01, 0.7721], ["Si", 0.7945, 0.0238, 0.8966], ["Si", 0.2477, 0.4601, 0.5558], ["N", 0.8767, 0.6779, 0.6734], ["Si", 0.6103, 0.064, 0.6727], ["Si", 0.1348, 0.1047, 0.5446], ["N", 0.6809, 0.2133, 0.5618], ["Si", 0.1774, 0.8982, 0.5425], ["Si", 0.2444, 0.3748, 0.8647], ["N", 0.4902, 0.5284, 0.8176], ["N", 0.8656, 0.5329, 0.9065], ["Si", 0.3968, 0.7877, 0.9027], ["Si", 0.3742, 0.0826, 0.6522], ["N", 0.6672, 0.3696, 0.628], ["N", 0.2864, 0.0811, 0.9328], ["Si", 0.2142, 0.5961, 0.9196], ["Si", 0.4465, 0.2365, 0.8393], ["Si", 0.9472, 0.5904, 0.6382], ["Si", 0.7692, 0.5035, 0.8635], ["N", 0.405, 0.3979, 0.7506], ["N", 0.7132, 0.4957, 0.6851], ["Si", 0.0394, 0.5274, 0.7163], ["Si", 0.5464, 0.9596, 0.5966], ["N", 0.2772, 0.7369, 0.9253], ["Si", 0.8316, 0.6718, 0.5317], ["N", 0.7608, 0.9441, 0.8524], ["Si", 0.1914, 0.6647, 0.5097], ["N", 0.7751, 0.6903, 0.5797], ["Si", 0.076, 0.9903, 0.8937], ["N", 0.8351, 0.0553, 0.5412], ["Si", 0.3387, 0.8546, 0.6002], ["N", 0.899, 0.5159, 0.7274], ["Si", 0.7185, 0.2389, 0.9468], ["Si", 0.397, 0.9665, 0.5263], ["N", 0.212, 0.5181, 0.8741], ["Si", 0.3226, 0.8703, 0.7603], ["N", 0.2531, 0.5657, 0.7928], ["N", 0.0865, 0.6911, 0.82], ["N", 0.4127, 0.9469, 0.4761], ["Si", 0.3927, 0.3618, 0.6202], ["Si", 0.3929, 0.5247, 0.7789], ["N", 0.2516, 0.2208, 0.7372], ["N", 0.8669, 0.1427, 0.6185], ["Si", 0.1484, 0.8004, 0.9184], ["Si", 0.7933, 0.5997, 0.7074], ["N", 0.1572, 0.88, 0.8733], ["Si", 0.9375, 0.6398, 0.8236], ["N", 0.1032, 0.1312, 0.8838], ["Si", 0.8299, 0.3946, 0.9203], ["N", 0.6316, 0.1739, 0.979], ["Si", 0.7955, 0.076, 0.4904], ["N", 0.2845, 0.6095, 0.5435], ["Si", 0.8422, 0.4526, 0.5671], ["Si", 0.9835, 0.2471, 0.4782], ["N", 0.148, 0.3227, 0.8309], ["N", 0.0526, 0.5142, 0.664], ["N", 0.077, 0.9175, 0.9414], ["Si", 0.9551, 0.2015, 0.6579], ["N", 0.4856, 0.3644, 0.578], ["N", 0.1038, 0.5802, 0.4855], ["N", 0.5166, 0.0269, 0.5505], ["N", 0.1835, 0.803, 0.5037], ["N", 0.0632, 0.211, 0.5204], ["N", 0.5914, 0.6163, 0.6285], ["N", 0.8635, 0.489, 0.6176], ["N", 0.1921, 0.8492, 0.5928], ["N", 0.5455, 0.972, 0.8146], ["N", 0.8651, 0.288, 0.9533], ["Si", 0.6305, 0.3453, 0.579], ["N", 0.5216, 0.7795, 0.6862], ["Si", 0.1963, 0.5137, 0.6491], ["N", 0.8767, 0.3121, 0.6785], ["N", 0.0175, 0.5059, 0.8175], ["Si", 0.9357, 0.6638, 0.9135], ["Si", 0.1632, 0.3202, 0.7083], ["Si", 0.9252, 0.9451, 0.5247], ["N", 0.4517, 0.1892, 0.7896], ["N", 0.463, 0.4345, 0.6622], ["Si", 0.1784, 0.6811, 0.7756], ["N", 0.2599, 0.0226, 0.5376], ["N", 0.2721, 0.4492, 0.6092], ["N", 0.7332, 0.1508, 0.8165], ["Si", 0.7383, 0.6692, 0.7948], ["N", 0.4603, 0.4435, 0.909], ["Si", 0.1876, 0.1867, 0.925], ["Si", 0.3485, 0.3941, 0.9389], ["N", 0.0564, 0.9792, 0.5414], ["N", 0.913, 0.7272, 0.8675], ["Si", 0.1949, 0.1897, 0.6343], ["Si", 0.4951, 0.4282, 0.8579], ["Si", 0.9244, 0.8968, 0.9383], ["N", 0.9002, 0.0751, 0.7623], ["N", 0.8141, 0.3084, 0.7603], ["N", 0.397, 0.1057, 0.8557], ["N", 0.2222, 0.8137, 0.7901], ["Si", 0.8012, 0.8211, 0.7532], ["N", 0.1237, 0.9967, 0.7362], ["N", 0.2211, 0.0587, 0.6596], ["Si", 0.4311, 0.0526, 0.8069], ["N", 0.9888, 0.3929, 0.4769], ["N", 0.5955, 0.5931, 0.9661]]}, "definitions": "The barrier for holes is the channel's valence edge less the insulator's, and that for electrons is the insulator's conduction edge less the channel's. By our own rule, the glass's valence edge passes over one filled level for every 20 anions, which in oxides usually puts it 0.2 to 0.7 eV under the highest, and with nitrogen can put it further. Its conduction edge passes over up to as many empty levels that are spread over fewer than ten atoms.", "notes_on_the_results": {"why_null": "Most of this design's stacks have no gap, so charge can cross their interfaces and pin the line-up. The mean barriers are left null, as are those of each stack with no gap."}, "run_times": ["r²SCAN and HSE06 on the channel's crystal in our DFT code (8 atoms): 279 s on 16 vCPUs (AMD EPYC).", "melt, quench and vibrations of the glass with PET-MAD, 6 runs (133 atoms): 1,193 to 2,616 s each on 4 vCPUs (AMD EPYC, Intel Xeon).", "r²SCAN relaxation of the glass in our DFT code, 4 runs (133 atoms): 79 to 290 s each on 16 vCPUs (AMD EPYC, Intel Xeon).", "levels of the glass in our DFT code, once with HSE06 and twice with dielectric-dependent PBE0, 4 runs (133 atoms): 159 to 554 s each on 16 vCPUs (AMD EPYC).", "r²SCAN relaxation of the glass in our DFT code, with no result, 2 runs: 426 to 489 s each on 16 vCPUs (AMD EPYC, Intel Xeon).", "melt and quench of the insulator on the channel with PET-MAD, 10 runs (285 atoms): 1,355 to 1,627 s each on 16 vCPUs (AMD EPYC).", "r²SCAN relaxation of the stack in our DFT code, 10 runs (285 atoms): 301 to 610 s each on 16 vCPUs (AMD EPYC, Intel Xeon)."]}